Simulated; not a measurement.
{"formula": "Hf2N2S", "space_group": "P-3m1", "property": "refractive index and optical absorption", "method": {"name": "r²SCAN by independent particles, moved to HSE06's gap, without excitons, local fields, phonons or spin–orbit coupling", "program": "dft", "known_error": "In our tests on 54 crystals with direct gaps over 1.2 eV, it missed the refractive index measured below the gap by 3% on average, while Abbe numbers were about a quarter too high, and absorption near the edge was often only half the measured."}, "notes": ["The onsets share the error of HSE06's gap. In our tests on 150 semiconductors to which it gave 1 to 4 eV, HSE06 missed the measured gap by 0.3 eV on average, and was up to about 1 eV too narrow in ionic ones.", "The remaining notes are on the crystal's structure and ground state.", "A real form can lie above another if it is made at high pressure or temperature. DFT can also misrank two forms, as r²SCAN puts rutile above anatase, and hcp Co above bcc.", "The gap in r²SCAN is typically 20 to 30% too narrow, by our tests."], "caution": "Some of these results are doubtful; see the notes after them.", "structure": {"cell": {"a": 3.579, "c": 6.418}, "sites": [["Hf", "2d", "1/3", "2/3", 0.2966], ["N", "2d", "1/3", "2/3", 0.6342], ["S", "1a", 0, 0, 0]], "relaxed_in": "r²SCAN", "starting_structure": "a calculated one from the Materials Project"}, "values": {"refractive_index_at_long_wavelengths": 2.73, "electronic_permittivity": 7.45, "refractive_index_at_589_nm": 2.86, "refractive_index_at_589_nm_by_polarisation": {"across c": 2.85, "along c": 2.86}, "birefringence_at_long_wavelengths": 0.011, "birefringence_at_589_nm": 0.01, "abbe_number": null, "onset_of_direct_absorption_at_1_per_μm_eV": 3.4, "onset_above_band_gap_eV": 1.64, "onset_of_direct_absorption_at_10_per_μm_eV": 4.23, "direct_absorption_at_589_nm_per_μm": 0, "efficiency_of_an_ideal_solar_cell_0.5_μm_thick_by_direct_absorption_percent": 0.8}, "ground_state": {"method": "r²SCAN", "program": "dft", "energy_above_hull_meV_per_atom": 15, "magnetic_order": "none"}, "notes_on_the_results": {"notes": ["Every transition is moved up by 0.67 eV, which makes the least direct gap 2.99 eV, as in HSE06. The band gap in HSE06 is 1.76 eV, and without phonons nothing is absorbed between the two.", "The transition across r²SCAN's least direct gap, at K, is weak: its Kane energy 2|p|²/m is 0.04 eV, as a mean over polarisations (0.00 across c and 0.13 along c). The first transition at that point whose mean Kane energy is 1 eV or more lies 1.20 eV higher.", "Direct absorption that is under 1 per μm, but can still matter in a thick piece, begins at the least direct gap of 2.99 eV.", "Some polarisation reaches 1 per μm at 3.34 eV, and at 3.81 eV all of them do, a spread of 0.47 eV. By axis, it is first reached at 3.34 eV across c and 3.81 eV along c.", "Up to 10 eV, the mean ε₂, smoothed, has peaks of 13 at 5.7 eV, 11 at 7.8 eV and 9.0 at 9.2 eV.", "The mean index rises by 0.1016 from 656 to 486 nm, for an Abbe number of 18.3, which doesn't count, since the crystal absorbs at or near those wavelengths.", "Sunlight (AM1.5G) offers 20.7 mA/cm² above the band gap of 1.76 eV, of which a film 500 nm thick on a mirror, with no reflection at its front, absorbs 0.7. With only the radiative loss of a perfect absorber with that gap, a film's efficiency would be 0.8%. That counts only direct absorption. With so indirect a gap a real film also absorbs with a phonon's help, as silicon does, and could be far more efficient.", "The remaining notes are on the crystal's structure and ground state.", "The crystal lies 15 meV per atom above another structure of this formula, one built by analogy with a form of Zr₂N₂S, in space group P6_3/mmc."]}, "run_times": {"this_property": ["HSE06 single point (5 atoms, 243 k-points): 11 s on 16 vCPUs (AMD EPYC).", "r²SCAN single point with independent-particle optics, 2 runs (5 atoms, 288 k-points): 5 s (1 k-point for the optics, 18 empty bands) and 78 s (26 empty bands) on 4 vCPUs (AMD EPYC).", "Together these used 8.5 vCPU-minutes."]}}